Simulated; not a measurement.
{"material": "amorphous Si₈₄Ca₉B₇ oxide", "nominal_atomic_percent": {"B": 2.43, "Ca": 3.13, "O": 65.22, "Si": 29.22}, "how_its_cells_were_made": "The learned potential PET-MAD-S 1.6 cooled 6 melts of about 99 atoms (starting temperature 4300 to 4500 K) at 120 K/ps, with its pressure corrected to DFT's, to 45% of their starting temperature, and then to 300 K in a few ps. VASP, in r²SCAN+rVV10 without spin, then relaxed each glass's atoms and volume at 0 K. Springs kept the hot anions from pairing. So fast a quench leaves more disorder than a real glass has, and the composition may really crystallise or unmix.", "cell": "Number 5 of 6. One cell's values scatter about the glass's.", "atoms_in_the_cell": {"B": 2, "Ca": 4, "O": 65, "Si": 29}, "structure": {"method": "A learned potential's quench, last relaxed in r²SCAN+rVV10 by our DFT code.", "cubic_cell_side_angstrom": 11.031, "positions_angstrom": {"B": [[6.19, 1.0, 6.51], [5.42, 4.73, 4.29]], "Ca": [[4.26, 6.74, 6.92], [6.56, 0.14, 9.95], [5.12, 8.15, 1.39], [8.31, 9.38, 1.78]], "O": [[6.0, 5.63, 7.34], [10.79, 4.63, 6.38], [5.57, 1.99, 9.81], [1.98, 5.95, 5.71], [9.62, 2.8, 7.88], [1.24, 8.59, 0.77], [4.92, 1.47, 6.57], [3.3, 5.48, 8.72], [0.02, 2.32, 10.67], [2.26, 10.88, 1.61], [8.9, 1.09, 9.82], [0.15, 10.79, 0.01], [7.8, 9.22, 6.07], [4.07, 4.91, 4.62], [3.29, 9.15, 5.63], [5.98, 3.51, 4.49], [4.13, 6.82, 10.98], [9.79, 1.42, 1.63], [7.06, 1.41, 5.55], [3.17, 2.63, 8.03], [10.93, 3.13, 3.25], [1.27, 9.43, 7.26], [10.27, 5.4, 2.15], [5.5, 8.89, 8.91], [3.16, 7.24, 3.77], [1.18, 4.08, 1.03], [1.05, 10.14, 4.74], [3.09, 8.16, 8.96], [7.41, 6.97, 9.15], [8.66, 5.26, 7.77], [7.63, 0.34, 0.86], [5.8, 3.77, 0.82], [6.94, 8.05, 2.85], [4.35, 9.44, 3.05], [6.95, 4.49, 9.59], [4.05, 10.08, 10.79], [7.95, 9.53, 8.83], [1.48, 6.54, 10.35], [9.8, 8.58, 7.09], [7.95, 5.53, 0.79], [2.46, 0.6, 6.39], [0.24, 0.84, 8.62], [0.04, 8.6, 9.43], [3.81, 10.83, 8.35], [10.84, 9.99, 2.42], [8.27, 2.52, 3.46], [0.66, 6.84, 7.63], [2.33, 0.97, 10.3], [3.59, 3.6, 10.49], [10.51, 7.07, 5.3], [6.61, 0.09, 7.45], [1.69, 5.07, 3.3], [8.24, 3.01, 0.38], [10.19, 4.83, 10.58], [9.55, 9.22, 4.36], [1.32, 3.98, 9.29], [6.16, 5.73, 3.76], [5.37, 7.83, 5.03], [6.9, 8.8, 0.06], [10.14, 0.8, 4.15], [9.17, 0.25, 7.29], [8.37, 3.68, 5.73], [8.03, 7.03, 5.08], [10.02, 7.28, 0.38], [4.25, 1.53, 0.98]], "Si": [[6.98, 8.43, 9.55], [0.18, 8.38, 7.83], [7.4, 2.81, 4.8], [9.77, 2.0, 3.13], [9.55, 5.74, 0.74], [4.05, 8.55, 4.29], [7.98, 10.18, 7.32], [0.72, 0.97, 10.14], [10.66, 10.31, 4.02], [0.4, 6.11, 6.2], [2.73, 5.77, 4.28], [8.68, 1.47, 0.43], [4.86, 2.72, 11.01], [9.36, 4.09, 6.93], [4.03, 9.49, 9.23], [7.18, 5.55, 8.38], [3.04, 6.71, 9.87], [2.92, 3.87, 9.06], [3.28, 0.37, 0.46], [0.42, 7.71, 10.72], [3.59, 1.17, 7.42], [7.2, 4.21, 0.12], [9.71, 1.29, 8.39], [0.9, 10.08, 1.26], [2.02, 10.12, 6.02], [6.7, 7.22, 4.19], [0.45, 3.87, 10.63], [0.5, 4.41, 2.46], [9.14, 8.15, 5.59]]}}, "density": {"method": "The volume that VASP's r²SCAN+rVV10 gave after the learned potential's quench.", "known_error": "It was 4% from the measured density (root mean square) in 45 oxide glasses and dense films.", "g_per_cm3": 2.52}, "thermal_conductivity": {"method": "Calculated by the harmonic theory of Allen and Feldman, in r²SCAN+rVV10 without spin, by our plane-wave PAW DFT code. That relaxed the cell's atoms again at its volume, to 0.003 eV/Å, and found its force constants by perturbation theory, at 500 eV and Γ. They were interpolated to 4×4×4 wavevectors, with the long-ranged forces of the Born charges. A mode's diffusivity sums its couplings to the others by the heat flux, and we gave that sum's delta function a Gaussian's standard deviation of 1.5 meV, which is four spacings of the lower half of the modes. The modes have Bose–Einstein statistics, and the structure is frozen at every temperature. Anharmonicity, the long free paths of sound waves, any electrons' heat and a film's interfaces are left out.", "known_error": "It usually reads low, and it failed its check on films. For about 55 bulk oxide glasses at room temperature, it gave a median 0.8 of the measured value, and 0.65 to 1.1 for eight in ten. About a quarter of those were measured as diffusivities, which we multiplied by our own heat capacities. For 19 oxide and nitride films the median was 0.8 too, but that range was 0.5 to 1.6, and it predicted the changes between one laboratory's films no better than assuming none. In–Zn and In–Ga–Zn oxides read 0.45 to 0.75, and no oxide of Hf or Zr could be checked. Other temperatures are nearly unchecked, and the cold values can be much lower still, as Si₃N₄'s was at 100 K.", "at_300_k_w_per_m_k": 0.937, "along_x_y_and_z_at_300_k_w_per_m_k": [0.954, 1.05, 0.806], "by_temperature_w_per_m_k": {"100 K": 0.459, "150 K": 0.643, "200 K": 0.773, "250 K": 0.867, "300 K": 0.937, "400 K": 1.03, "500 K": 1.09, "600 K": 1.13}}, "dielectric_response": {"method": "Perturbation theory in r²SCAN+rVV10 by our DFT code, on a shifted 2×2×2 mesh, with the ions' part from the harmonic modes at Γ. One soft mode can dominate that part in a cell.", "known_error": "These weren't themselves checked against measurements. In 356 oxide cells both constants were a median 2% above those of a method in VASP, whose static constant erred by about 25% against measured oxides. That one was 1.6 to 1.8 times too high for five of nine films with much La or Zr, and only 0.4 to 0.6 of the four highest measured constants, those of Nb₂O₅, SrTa₂O₆, LaLuO₃ and a bismuth borate.", "electronic_dielectric_constant": 2.37, "static_dielectric_constant": 5.39, "mean_born_charges_e": {"B": 2.3, "Ca": 2.33, "O": -1.66, "Si": 3.24}}, "run_times": ["r²SCAN+rVV10 relaxation, perturbation theory with a field and Allen–Feldman sums in our DFT code (100 atoms): 411 s on 16 vCPUs (AMD EPYC)."]}